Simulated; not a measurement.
{"formula": "CaLaRh", "space_group": "P3m1", "property": "orbital make-up of the electronic states", "method": {"name": "r²SCAN+rVV10, with Löwdin's projections of the states", "program": "our DFT code", "known_error": "In our tests on 61 crystals, our DFT code and VASP agreed within 0.05 eV on a centre and 1 point on a share nine times in ten, but another choice of orbitals often changes a share by 10 to 60% of itself, and typically moves a centre by 0.1 eV, or by 0.3 for an early metal's d and 0.7 for a metal's p."}, "notes": ["Our DFT code projects the states on free atoms' orbitals, made orthogonal by Löwdin's method, and our own script averages over energy, so counts and shares are approximate.", "A shell's centre is the mean energy of the middle 80% of its filled states, over all its element's atoms, and its marks are the means around their 10% and 90% points. Its count includes its share of the bonds, so a formally empty shell has one too.", "Energies are from the Fermi level, and states are counted down to −12 eV, or −17 for La 5d. A shell may have gaps between its marks, so its centre is a mean and needn't be a level. Weight in a distant band can pull a mark far out, and the centre too.", "Densities of states are of both spins, and are converged to about 5%, except beside narrow peaks and in dips. Those at the Fermi level are averaged over about 0.1 eV, so beside a steep edge they take in its tail.", "The rest of the states lies in shells that aren't named, such as most elements' outer s, or in no orbital, as between the atoms. Most metals' empty p shells aren't projected on, so their neighbours' counts and shares take in part of that weight.", "The empty d shell of Ca is projected on for the shares, and not for the counts.", "The d shells of Ca and La are wide enough to take in part of the neighbours' states, so their weight in the filled states and at the Fermi level can be too high.", "The f shell of La is empty in the free atom, so its count is mixed in from other states, and its weight in the filled states and at the Fermi level depends much on the projection."], "caution": "The crystal's structure or ground state is in some doubt; see the notes after the results.", "structure": {"cell": {"a": 4.069, "c": 6.65}, "sites": [["Ca", "1a", 0, 0, 0], ["La", "1b", "1/3", "2/3", 0.4699], ["Rh", "1c", "2/3", "1/3", 0.2572]], "relaxed_in": "r²SCAN+rVV10", "starting_structure": "a calculated one from the Alexandria database"}, "values": {"filled_shells": {"La 5d": {"electrons_per_atom": 2.2, "centre_eV": -2.01, "lower_mark_eV": -3.3, "upper_mark_eV": -0.5}, "La 4f": {"electrons_per_atom": 0.2, "centre_eV": -2.33, "lower_mark_eV": -3.1, "upper_mark_eV": -0.9}, "Rh 4d": {"electrons_per_atom": 8.6, "centre_eV": -2.53, "lower_mark_eV": -3.2, "upper_mark_eV": -1.9}}, "states_at_the_fermi_level_per_eV_per_atom": 0.31, "mean_states_per_eV_per_atom_in_ranges_from_the_fermi_level": {"−1.5 to 0 eV": 0.48, "−0.3 to 0 eV": 0.24, "0 to 0.3 eV": 0.75, "0 to 1.5 eV": 1.05}, "shares_at_the_fermi_level_percent": {"La 5d": 40, "Ca 3d": 21, "Rh 4d": 7, "La 4f": 3, "the rest": 30}, "states_at_the_fermi_level_per_eV_per_atom_of_its_element": {"Ca 3d": 0.19, "La 5d": 0.37, "La 4f": 0.027, "Rh 4d": 0.069}}, "ground_state": {"method": "r²SCAN+rVV10", "program": "our DFT code", "energy_above_hull_meV_per_atom": 108, "magnetic_order": "none"}, "notes_on_the_results": {"notes": ["Within 1.5 eV of the Fermi level the density of states, per eV and atom and averaged over about 0.1 eV, is highest (1.61) at +1.25 eV. Within 1.5 eV of the Fermi level it is lowest (0.20) at −0.10 eV.", "The remaining notes are on the crystal's structure and ground state.", "Another structure of this formula, one built by analogy with a form of LaMgRh, in space group Pnma, lies 31 meV per atom below the crystal."]}, "run_times": {"this_property": ["Our DFT code, r²SCAN+rVV10 single point with density of states, 2 runs (3 atoms, 600 k-points, 3,610-point k-mesh for the density of states): 52 to 53 s each on 4 vCPUs (Intel Xeon).", "Of these, the runs added for the analysis of the shells (methods run: r²SCAN+rVV10) used 3.5 vCPU-minutes.", "Of these, the runs added for the analysis of the Fermi level (methods run: r²SCAN+rVV10) used 3.5 vCPU-minutes.", "A calculation may also rest on runs that weren't added for it."]}}